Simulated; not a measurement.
{"defect": "a dangling bond on Ge, backed by three Ge", "passivant": "Br", "place": "1.4 Å into the Ge from interface 2, Ge(001) under GeO₂", "stack": "GeO₂ on Ge(001)", "series": ["one dangling bond's passivants (at H102, a dangling bond on Ge, backed by three Ge) in a stack of GeO₂ on Ge(001), by the passivant", "Br on the dangling bonds in a stack of GeO₂ on Ge(001)"], "model": "The clean cell has 193 atoms and is 11.4 × 11.4 Å in the plane. It repeats 18 Å of Ge and 11 Å of amorphous GeO₂, with no vacuum. In the plane the Ge has r²SCAN's lattice constant (a = 5.677 Å). The film is one small, fully bonded network of about 3.6 g/cm³, which stands in for the glass. The channel's atoms with one, two and three bonds to O number 4, 4 and 0 at interface 1, and 1, 4 and 3 at interface 2. The cell is one of 48 networks that were annealed by switching bonds under a model of springs, with six H atoms on chosen sorts of site. The learned potential PET-MAD relaxed the lowest, and r²SCAN chose among eight for a low energy, a clean gap, a small field in the channel and a usual density. The cell was aged until 47 anneals and pushes with PET-MAD proposed nothing that r²SCAN put 0.01 eV lower. r²SCAN then relaxed its atoms and its period. A real interface has many local structures, and this is only one.", "method": "Plane-wave PAW DFT in our DFT code, with waves that fade out about a cutoff of 510 eV and end at 561, the one k-point (¼, ¼, ¼) and 0.01 eV of Gaussian smearing. The meta-GGA r²SCAN and the screened hybrid HSE06 each relaxed all the atoms, at a fixed lattice. The learned potential PET-MAD, which knows no charge, relaxed 11 starts of the bare defect and 40 with the passivant, and proposed their forms. Rough neutral single points, and then the relaxed states' orbitals, suggested which charges could be stable with the Fermi level between about -1.6 and 2.0 eV on HSE06's scale below. No charge past ±4 was tried, nor past ±2 in a cell that differs from the clean one only by an O atom or an added H. r²SCAN relaxed the likeliest forms, and any that were built by rule, with the charge +1, 0 or −1 when bare and 0 with the passivant. In each charge that the passivated one held, it also relaxed any new form among the lowest two that another learned potential found from those forms and 32 or more distortions. For the passivated defect that search had two rounds, whose starts and forms are counted together, repeats included. The second had more and other distortions, and handed up to twice as many forms to r²SCAN. HSE06 relaxed the lowest of them, and further starts. Each charge's lowest state was then solved again with a free spin and a search for lower electronic states. A charge counts only if it stays at the defect, and its periodic images are removed by this study's own solution of Komsa and Pasquarello's model for layered dielectrics. The single points are only of the charges that HSE06 holds. So small a cell can't show a shallow level. A layer's band edges are calculated apart, in the same functional on a k-mesh, and lined up by the potential at its inner atoms. They are the bulk material's, and lack a thin layer's confinement, though a monolayer's are those of the lone sheet. A crystal's have r²SCAN's shift from spin–orbit coupling, which nothing else has, and a glass's lie in the tails of its bands. No energy has vibrations or temperature.", "known_errors": "Against 10 measured activation energies of H₂'s reaction with dangling bonds and of the H's loss, with zero-point terms, HSE06 was 0.35 eV off on average (16% of their size). That missed our marks, but beat predicting no change between like cases. The others' mean misses were: HISS 0.36 eV (17%), r²SCAN 0.39 eV (18%). At the Si and Ge of a channel, its barriers counted from H₂ in the gas were on average 0.33 eV too low (21%), and its energies to free an H atom 0.48 eV too high (18%). Some of the measured barriers count from H₂ dissolved in the oxide, which could move that first error by 0.1 eV (6%) either way. Those are all in Si, SiGe, SiC or SiO₂, and no other material's, passivant's or step's energy was checked. r²SCAN's anharmonic X–H stretches were on average 2.6% from 12 measured ones, some of them on free surfaces. That failed our check, as it did no better between like cases than predicting no change. Against 10 measured levels of dangling bonds at Si and SiC under SiO₂, HSE06 was 0.58 eV off on average (28% of the gap). That failed our check, as it did no better between like cases than predicting no change. On Si its +1/0 levels were on average 0.31 eV too low (28%), and its 0/−1 levels 0.13 eV too high (12%). On SiC those of a C adatom over a second-layer C, which may not be the measured centre, were 2.01 eV too high (62%). Against 46 measured levels of main-group defects in bulk crystals, placed in the middle of such stacks' channels, HSE06 gave a value for 43, and was 0.13 eV off on average (7% of the gap). That missed our marks, but beat predicting no change between like cases. Against 24 measured levels of transition metals placed likewise, HSE06 was 0.18 eV off on average (13% of the gap). That passed our check. Against 9 measured levels in insulators, which are less surely assigned, HSE06 gave a value for 7, and was 0.54 eV off on average (8% of the insulator's calculated gap), mostly too low. That missed our marks, but beat predicting no change between like cases. Against 36 measured valence offsets at insulators, HSE06 was 0.73 eV off on average (36% of their size), mostly too low. That missed our marks, but beat predicting no change between like cases. HSE06's isotropic hyperfine couplings were a median of 22% from 9 measured ones. That missed our marks, but beat predicting no change between like cases. This stack's HSE06 barrier for holes from Ge into amorphous GeO₂, as a mean over its interfaces, is 0.64 eV (16%) under the median of 3 laboratories' measurements, which span 0.9 eV. A 4×4 k-mesh moved r²SCAN's formation energies of seven defects by up to 0.03 eV (about 1%) in a stack on Si that is 12 Å wide, and a Si vacancy's by 0.18 eV (about 5%) in one of 11 Å. The search for forms had one round unless the method says two, and it can miss a lower one, above all in a glass. After one round, a harder search put some charge over 0.1 eV lower in r²SCAN in 18 of 70 random defects, by 0.55 eV on average (19% of those formation energies) and up to 1.3. After two, a third round did so in 8 of 50 others, by 0.47 eV on average (23% of those formation energies) and up to 1.0. A state with fewer than two unpaired electrons had our DFT code's light search for lower electronic states, and its standard one lowered none of 180 such states. In 139 defects, VASP's r²SCAN levels on the same structures differed by 0.02 eV on average (0.8% of the first layer's HSE06 gap). In 73 cases drawn at random, a wider search from another seed found a passivated form over 0.1 eV lower in r²SCAN for 21, by up to 3.44 eV (74% of its binding energy). In 69 cases, VASP's r²SCAN binding energy on the same structures differed by 0.03 eV on average (0.5%).", "notes": ["The stack was built round an H atom at this site, so a larger passivant may have less room than one that was there as the insulator grew.", "In each charge the search preferred forms in which the passivant stays as a cap on that atom. One with other bonds can be lower.", "Bare: At a level outside the gap of Ge, one of the two charges would in time give its carrier to those bands. It stays at the defect here, since this thin cell's gap is wider or its own atoms hold it.", "With the passivant: No other charge was run, as no form had an orbital at the defect that could take one in that range. This cell can't show a shallow level."], "conventions": "Edges, levels and orbitals count from each functional's own valence edge of Ge, where that layer comes nearest to the bare defect. A built-in field makes that edge vary with depth, which moves any energy that changes the charge. A binding energy is what it takes to remove the passivant, and a reaction energy is negative where passivation gives energy off. An energy at an edge or at mid-gap has the Fermi level there in Ge, and each defect in its lowest held charge. Atoms keep their numbers in the clean stack, added ones follow those, and z runs across the layers. Each near atom is at its periodic image nearest the defect, so a bond may cross the cell's edge. An IAO charge is an atom's charge in our DFT code's intrinsic atomic orbitals.", "band_edges_eV": {"HSE06": {"Ge": {"valence": 0.0, "conduction": 0.67}, "amorphous GeO₂": {"valence": -3.17, "conduction": 2.01}}, "HISS": {"Ge": {"valence": 0.0, "conduction": 0.93}, "amorphous GeO₂": {"valence": -3.66, "conduction": 2.62}}, "TASK": {"Ge": {"valence": 0.0, "conduction": 0.73}, "amorphous GeO₂": {"valence": -2.78, "conduction": 2.45}}, "r²SCAN": {"Ge": {"valence": 0.0, "conduction": 0.26}, "amorphous GeO₂": {"valence": -2.48, "conduction": 1.46}}, "G₀W₀ from HSE06, in the bulk crystal, on HSE06's scale, with no like correction to the defect's levels": {"known_error": "G₀W₀'s edges aren't shown to be better than the hybrids'.", "Ge": {"valence": -0.51, "conduction": 0.27}}}, "binding_energy_eV": {"against a free Br atom": {"with both in charge 0": {"HSE06": 1.38, "HISS": 1.49, "r²SCAN": 1.58}, "at the valence edge": {"HSE06": 1.38, "HISS": 1.49, "r²SCAN": 1.51}, "at mid-gap": {"HSE06": 1.17, "HISS": 1.38, "r²SCAN": 1.38}, "at the conduction edge": {"HSE06": 0.84, "HISS": 0.92, "r²SCAN": 1.24}}}, "reaction_energy_at_mid-gap_eV": {"exchanging atoms with Br₂ molecules": {"HSE06": -0.04, "HISS": -0.32, "r²SCAN": -0.23}, "from HBr, giving off 1/2 H₂": {"HSE06": 0.51, "HISS": 0.24, "r²SCAN": 0.31}}, "effect on the gap of Ge": {"bare, it has a deep level in the gap; with the passivant, it is neutral across the gap": ["HSE06", "HISS"], "bare, it has the charge −1 across the gap, as a fixed charge or an ionised acceptor; with the passivant, it is neutral across the gap": ["r²SCAN"]}, "lowest_held_charges_as_the_Fermi_level_rises_through_that_gap": {"bare": {"HSE06": ["0", "−1"], "HISS": ["0", "−1"], "TASK": ["0", "−1"], "r²SCAN": ["−1"]}, "passivated": {"HSE06": ["0"], "HISS": ["0"], "r²SCAN": ["0"]}}, "charge_transition_levels_eV": {"bare": {"+1/0": {"HSE06": -0.31, "HISS": -0.3, "TASK": -0.68, "r²SCAN": -0.46}, "0/−1": {"HSE06": 0.12, "HISS": 0.36, "TASK": 0.06, "r²SCAN": -0.07}}, "passivated": "No deep level was found."}, "agreement_of_the_functionals": {"spread_of_the_binding_energy_at_mid-gap": "0.21 eV, or 18% of HSE06's binding energy", "all_give_the_reaction_with_the_elements_one_sign": true, "all_give_one_effect_on_the_gap": false}, "bare_at_mid-gap_in_HSE06": [{"charge": "−1", "net_spin_moment_mu_B": 0, "atoms": [{"atom": "Ge4", "bonds_angstrom": {"Ge15": 2.531, "Ge10": 2.557, "Ge3": 2.623}, "bond_angles_degrees": [92.8, 101.0, 101.4], "iao_charge": -0.02, "iao_charge_in_the_clean_stack": 0.12}], "largest_move_of_a_host_atom_angstrom": {"within 5 Å": 0.46, "beyond": 0.07}, "localised_orbitals": [{"eV": -0.22, "spin": "both", "filling": 1.0, "share_on_the_near_atoms": 0.64, "largest_shares": {"Ge4": 0.28, "Ge15": 0.07, "Ge3": 0.07, "Ge10": 0.05}}], "included_correction_for_periodic_images_eV": 0.04}], "passivated_in_HSE06": [{"charge": "0", "net_spin_moment_mu_B": 0, "atoms": [{"atom": "Br194", "bonds_angstrom": {"Ge4": 2.33}, "iao_charge": -0.1}, {"atom": "Ge4", "bonds_angstrom": {"Br194": 2.33, "Ge15": 2.488, "Ge10": 2.503, "Ge3": 2.539}, "bond_angles_degrees": [82.1, 105.3, 111.7, 114.8, 116.0, 126.2], "iao_charge": 0.2, "iao_charge_in_the_clean_stack": 0.12}], "new_bonds_angstrom": {"Ge4–Br194": 2.33}, "largest_move_of_a_host_atom_angstrom": {"within 5 Å": 0.47, "beyond": 0.32}, "included_correction_for_periodic_images_eV": 0.0, "near_atoms_angstrom": {"Ge4": [-0.1, 0.19, 1.15], "Br194": [0.1, -0.19, -1.15], "Ge3": [-1.9, -1.58, 0.94], "O171": [0.03, 2.68, -1.37], "Ge15": [1.94, -0.53, 2.38], "Ge10": [-0.8, 2.34, 2.23], "Ge123": [1.77, 2.45, -1.45], "O162": [2.81, 1.0, -1.59], "Ge128": [-2.55, -1.95, -1.6], "O154": [2.15, 2.91, 0.18], "O173": [2.48, -2.02, -1.94], "O163": [-1.29, -2.15, -2.85], "O169": [-2.43, 1.78, -2.48], "Ge113": [2.98, -0.46, -2.54], "Ge12": [-0.86, -3.3, 2.39], "O132": [1.84, -0.29, -3.84], "Ge11": [-3.66, -0.53, 2.29], "Ge20": [0.61, -1.96, 3.84], "Ge19": [-2.28, 0.99, 3.7]}}], "binding_energy_in_a_second_code_eV": {"about": "r²SCAN single points on the same structures, against a free Br atom, with both cells in charge 0 and no correction for their images.", "VASP 6.6.1": 1.56, "our DFT code": 1.58}, "run_times": ["r²SCAN relaxation in our DFT code, 10 runs (192 to 193 atoms): 119 to 447 s each on 16 vCPUs (AMD EPYC, Intel Xeon).", "search of the defect's forms with the learned potential PET-MAD, 3 runs (192 to 193 atoms): 158 to 205 s each on 16 vCPUs (AMD EPYC).", "r²SCAN single point with a search for lower states in our DFT code, 4 runs (192 to 193 atoms): 159 to 377 s each on 16 vCPUs (AMD EPYC, Intel Xeon).", "r²SCAN rough single points on the proposed forms in our DFT code, 2 runs (192 to 193 atoms): 76 to 143 s each on 16 vCPUs (AMD EPYC, Intel Xeon 6975P-C).", "HSE06 relaxation in our DFT code (193 atoms): 317 s on 32 vCPUs (AMD EPYC).", "HSE06 single point with a search for lower states in our DFT code, 4 runs (192 to 193 atoms): 43 to 49 s each on one H200.", "HSE06 relaxation in our DFT code, 3 runs (192 atoms): 15 to 25 s each on one H200.", "HISS single point with a search for lower states in our DFT code, 4 runs (192 to 193 atoms): 60 to 92 s each on one H200.", "TASK single point with a search for lower states in our DFT code, 4 runs (192 to 193 atoms): 150 to 349 s each on 16 vCPUs (AMD EPYC, Intel Xeon).", "r²SCAN relaxation in our DFT code, 4 runs (193 atoms): 14 to 19 s each on one H100.", "relaxations with a learned potential, and not DFT, 2 runs (193 atoms): 5 to 11 s each on one shared H100.", "r²SCAN single point with a search for lower states in our DFT code (193 atoms): 13 s on one H100.", "HSE06 relaxation in our DFT code (193 atoms): 23 s on one H100.", "HSE06 single point with a search for lower states in our DFT code (193 atoms): 54 s on one H100.", "HISS single point with a search for lower states in our DFT code (193 atoms): 69 s on one H100."]}